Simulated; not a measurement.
{"formula": "Pd8AgZn2", "space_group": "C2/m", "property": "plasma frequency and Fermi velocity", "method": {"name": "r²SCAN", "program": "The DFT code and BoltzTraP2 26.3.1", "known_error": "In our tests on 28 metals, its plasma frequencies missed the measured ones by 13% in the median and were mostly too high, most of all in the magnets Fe and FeSn, at 1.7 and 2.6 times the measured."}, "notes": ["BoltzTraP2 interpolated the bands from 16682 irreducible k-points. The sums over the Fermi surface are at 300 K, without spin–orbit coupling. The plasma frequency is Drude's, unscreened. All electrons are taken to have one mean free path λ, which isn't calculated. Correlations that make electrons heavier are left out."], "structure": {"cell": {"a": 13.774, "b": 3.963, "c": 6.297, "beta": 108.49}, "sites": [["Pd", "4i", 0.0997, 0, 0.466], ["Pd", "4i", 0.1822, 0, 0.9182], ["Pd", "4i", 0.3538, 0, 0.7935], ["Pd", "4i", 0.4531, 0, 0.2734], ["Ag", "2a", 0, 0, 0], ["Zn", "4i", 0.2751, 0, 0.3524]], "relaxed_in": "r²SCAN", "starting_structure": "a calculated one from the Alexandria database"}, "values": {"plasma_frequency_eV": 4.04, "rms_fermi_velocity_1e5_m_per_s": 4.04, "resistivity_times_mean_free_path_1e-16_ohm_m2": 14.7, "lowest_plasma_frequency_eV": 3.63, "highest_plasma_frequency_eV": 4.51, "resistivity_times_mean_free_path_along_best_axis_1e-16_ohm_m2": 13.5, "resistivity_times_mean_free_path_along_worst_axis_1e-16_ohm_m2": 17.7}, "ground_state": {"method": "r²SCAN", "program": "dft", "energy_above_hull_meV_per_atom": 13, "magnetic_order": "none"}, "notes_on_the_results": {"notes": ["The plasma frequency is 4.51 eV at 30° from the normal to the ab plane, 3.95 along b and 3.63 at 9° from [10−1], with a root mean square of 4.04. On their own k-mesh, these sums have 0.57 states per eV and atom at the Fermi level.", "The resistivity times λ is 13.5 × 10⁻¹⁶ Ω m² at 31° from the normal to the ab plane, 13.6 along b and 17.7 at 10° from [10−1], with a harmonic mean of 14.7."]}, "run_times": {"this_property": ["r²SCAN single point with band energies, 37 runs (11 atoms, 300 k-points): from 14 s (bands at 348 k-points) to 40 s (bands at 947 k-points) on 16 vCPUs (AMD EPYC), summing to 17 min.", "BoltzTraP2, band interpolation and Boltzmann transport, 4 runs (11 atoms, 7 bands): from 7 s (128 irreducible k-points) to 39 s (2,646 irreducible k-points) on 4 vCPUs (AMD EPYC), summing to 68 s.", "BoltzTraP2, band interpolation and Boltzmann transport, 2 runs (11 atoms, 7 bands): 2.9 min (7,352 irreducible k-points) and 15 min (16,682 irreducible k-points) on 32 vCPUs (AMD EPYC).", "Together these used 14 vCPU-hours."]}}